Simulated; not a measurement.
{"material": "amorphous SiO₂/largely crystalline HfO₂ with an oxide layer of 75% Pr and 25% P", "family": "dipole layers between amorphous silica and largely crystalline hafnia", "design": {"dopant": "Pr", "codopant": "P", "share": 25}, "added_cations_1e14_per_cm2": {"P": 1.81, "Pr": 5.44}, "method": "Learned potentials made this structure. NEP89 quenched the two films, and PET-MAD relaxed them, and then, with every mass set to 25 u, melted the middle of the stack at 5000 K, held it at 3200 K for 4.5 ps, cooled it to 1400 K in 9 ps and then to 100 K, and relaxed it. r²SCAN in our DFT code at 500 eV (PAW, Γ point, dipole correction) then relaxed it for up to 12 steps, towards 0.12 eV/Å. Atoms tagged 0 stayed where the potentials put them, and those tagged 2 moved as one body. The undoped stacks' and crystalline oxides' values were calculated beforehand in our DFT code, with the same PAW files. A threshold shift is the vacuum step of a blank, which is the same stack with a layer of HfO₂, less this stack's. The learned potential is poor for open 4f shells, so it melted La in place of Pr, and only the DFT relaxation tells the two apart. There Pr is trivalent, with its 4f electrons held in the core, so their levels are left out of the gap. In trials with P alone, no chain of bonds joined the silica to the hafnia in 3 of 16 cells. The shift of such a cell is that of two separate faces with the oxide between them, and not of a bonded gate stack.", "check_against_measurements": "This method missed its check: for six elements, differences between mean shifts were 0.32 V off, where 0.25 was allowed and predicting no change gives 0.44. That supports a large change's direction, and not its size. The other quantities are unchecked. No measured shift was compared for P. No measured shift was compared for Pr.", "limits": "There is no silicon channel, gate metal or fixed charge, and the layer was put at the interface by hand. The potentials have no explicit long-range electrostatics. PET-MAD's energies favour large dipoles more than r²SCAN's do, so it probably exaggerates differences between layers. The slab's free faces can set its gap. The melt's height is fixed by an assumed volume for each oxide, which the added thickness mostly repeats.", "note": "This is one small glass. Its step scatters from glass to glass by 0.6 to 1.2 V, depending on the layer, so only the mean of many is a prediction. A state's shares are as our DFT code divides it among the atoms, and another division would give other shares.", "caution": "Some of these results are doubtful; see the notes after them.", "zero_of_the_shifts": "The blank only adds HfO₂ to HfO₂, which should shift nothing, yet its vacuum step lies 0.26 ± 0.05 V from that of the stack with no layer, for an unknown cause. So the zero of these shifts is unsure by about that much, and those from the blank were mostly more negative than the measured ones.", "threshold_shift_of_all_cells_V": {"mean": -0.484, "standard_error": 0.085, "cells": 127, "mean_from_the_stack_with_no_layer": -0.223}, "r2SCAN": {"vacuum_step_hafnia_less_silica_eV": -2.778, "slab_gap_eV": 2.852, "highest_filled_state_shares": {"O": 0.95, "Si": 0.04, "Hf": 0.0, "Pr": 0.01, "P": 0.0}, "lowest_empty_state_shares": {"O": 0.4, "Si": 0.0, "Hf": 0.6, "Pr": 0.0, "P": 0.0}, "threshold_shift_V": 1.81, "largest_force_left_eV_per_angstrom": 0.117, "dopants": {"P": {"effective_coordination_number": 3.96, "oxygen_bond_angstrom": 1.54, "share_of_its_oxygens_on_Si": 0.0, "share_of_its_oxygens_on_Hf": 0.62}, "Pr": {"effective_coordination_number": 4.93, "oxygen_bond_angstrom": 2.376, "share_of_its_oxygens_on_Si": 0.36, "share_of_its_oxygens_on_Hf": 0.45}}, "Si_O_Si_bridges": 44, "oxygens_on_one_Si": 8, "O_O_bonds": 0}, "structure_from_the_learned_potentials": {"cell_angstrom": [10.5, 10.5, 30.0], "elements": "O O O Si O O Si O O Si Si Si O O Si Si O Si O Si O Si Si Si O O Si O Si O O O Si Si O O Si O O Si O O Si O O O O O O O O O O Si O Si Si O O Si O O O O O O O O Si O O O O Hf Hf O O O O O O O O Hf Hf O O Hf O O O Hf O O O O Hf Hf O O O O Hf O Hf O O O Hf O Hf Hf O O O O O Hf Hf Hf O O O Hf Hf O O Hf O Hf O O O Hf O Hf O O O O Hf O Hf O O Pr P O O Pr O O P O O Pr O Pr Pr O O O O O Pr O", "tags": "0110111100111100010000100000110111010111101111010000110011100111100010102121122122212112121111111122221112222122121112211221221112222211211222111111111111111111111111", "positions_angstrom": [[9.99, 1.163, 5.483], [6.948, 0.65, 11.092], [6.82, 7.452, 15.33], [6.334, 0.602, 7.272], [0.0, 8.455, 9.383], [6.806, 0.85, 13.725], [9.125, 3.351, 11.277], [8.217, 8.902, 10.415], [8.33, 4.993, 7.975], [7.31, 4.896, 9.239], [0.082, 1.569, 9.341], [4.4, 8.386, 10.134], [5.782, 8.343, 11.015], [10.371, 2.741, 10.449], [10.016, 8.405, 7.863], [2.273, 7.023, 7.093], [2.165, 5.665, 6.195], [6.633, 7.001, 11.387], [5.89, 4.426, 8.559], [10.462, 2.546, 6.272], [2.137, 4.033, 8.264], [7.879, 7.685, 6.049], [4.045, 2.812, 12.365], [8.198, 4.75, 6.358], [9.816, 9.944, 7.362], [5.176, 10.099, 6.72], [4.969, 8.501, 6.942], [7.59, 0.715, 6.254], [6.897, 1.656, 12.359], [7.191, 6.316, 10.01], [8.616, 7.689, 7.487], [3.487, 1.892, 11.127], [0.302, 5.682, 11.73], [9.696, 8.28, 10.771], [2.608, 6.528, 8.618], [7.927, 3.82, 10.287], [9.007, 10.452, 6.037], [1.088, 6.208, 13.015], [3.851, 4.766, 10.044], [7.855, 10.43, 9.978], [10.28, 9.012, 12.036], [3.49, 7.952, 6.498], [4.131, 5.599, 11.402], [9.748, 6.695, 11.037], [9.295, 0.639, 9.743], [2.498, 9.527, 17.254], [8.546, 9.016, 5.286], [9.822, 4.464, 12.196], [6.987, 0.029, 8.638], [0.841, 7.789, 7.142], [8.214, 6.169, 5.516], [1.482, 3.083, 5.911], [3.612, 7.121, 10.936], [8.064, 7.451, 14.211], [6.249, 7.796, 6.204], [5.566, 3.624, 7.16], [2.422, 5.13, 9.397], [8.662, 8.951, 14.316], [1.522, 0.868, 9.598], [2.477, 4.132, 6.679], [10.492, 2.224, 7.854], [8.442, 2.301, 12.334], [7.601, 7.206, 12.666], [3.531, 9.76, 10.351], [3.532, 2.328, 13.805], [5.664, 2.043, 7.473], [4.088, 3.887, 6.532], [4.992, 8.235, 8.531], [2.558, 0.546, 10.859], [6.736, 4.058, 6.112], [1.302, 5.203, 10.54], [9.41, 3.754, 5.928], [3.518, 0.48, 22.701], [8.932, 0.712, 20.59], [2.105, 5.737, 23.185], [10.47, 6.004, 17.369], [2.239, 9.018, 21.008], [8.726, 2.239, 24.665], [8.728, 9.234, 24.666], [2.511, 5.85, 21.04], [0.99, 0.488, 22.9], [6.241, 3.989, 22.901], [0.668, 9.238, 24.712], [5.713, 3.578, 18.378], [10.022, 0.487, 24.292], [9.849, 5.468, 20.202], [2.447, 7.383, 18.858], [2.106, 9.237, 23.186], [5.849, 4.931, 16.871], [8.727, 5.739, 24.668], [2.853, 0.344, 19.303], [8.526, 3.958, 20.546], [4.85, 2.713, 20.27], [10.359, 1.495, 17.681], [7.763, 7.626, 18.795], [4.911, 9.321, 20.902], [3.634, 7.633, 20.631], [4.102, 0.547, 17.611], [8.769, 7.482, 22.708], [3.476, 9.235, 24.659], [8.77, 0.483, 22.709], [0.667, 2.238, 24.713], [1.312, 9.203, 19.088], [5.138, 7.403, 19.316], [0.924, 5.933, 19.048], [6.242, 0.49, 22.9], [3.516, 3.984, 22.702], [0.988, 3.987, 22.897], [4.769, 7.487, 24.287], [0.313, 0.201, 20.032], [7.358, 9.238, 23.193], [2.104, 2.238, 23.185], [7.816, 9.271, 20.924], [5.915, 2.238, 24.714], [7.509, 5.744, 21.105], [7.613, 4.029, 18.76], [0.048, 7.789, 19.788], [4.769, 0.486, 24.286], [10.022, 3.987, 24.291], [1.235, 1.964, 19.136], [2.576, 2.035, 17.515], [0.991, 7.487, 22.899], [6.243, 7.489, 22.902], [3.277, 4.01, 20.519], [4.769, 3.987, 24.286], [5.916, 5.737, 24.714], [8.348, 0.246, 18.658], [6.253, 9.078, 19.288], [1.628, 3.997, 19.252], [7.356, 2.238, 23.192], [3.474, 2.236, 24.656], [3.476, 5.739, 24.657], [0.669, 5.736, 24.712], [10.022, 7.486, 24.291], [5.693, 2.734, 12.233], [8.726, 7.305, 20.525], [3.518, 7.483, 22.701], [4.23, 4.81, 18.939], [2.391, 2.182, 21.015], [8.767, 3.986, 22.709], [7.357, 5.738, 23.194], [5.916, 9.24, 24.713], [4.19, 0.788, 20.737], [7.573, 2.165, 21.089], [9.944, 2.529, 20.186], [10.33, 0.151, 13.38], [2.691, 9.498, 15.679], [5.209, 2.167, 17.028], [9.081, 6.355, 14.866], [0.974, 6.792, 15.112], [1.35, 9.699, 15.011], [1.708, 0.33, 12.191], [9.438, 0.274, 17.496], [5.421, 9.298, 17.395], [5.494, 0.532, 19.183], [6.709, 9.933, 15.362], [10.287, 9.495, 17.628], [3.43, 3.347, 15.718], [4.351, 6.776, 17.105], [8.708, 0.405, 16.186], [5.623, 5.848, 11.932], [3.786, 0.083, 15.533], [2.684, 5.481, 16.107], [3.613, 4.441, 12.459], [8.063, 6.002, 17.01], [3.214, 8.106, 15.324]]}, "structure_after_r2SCAN": {"cell_angstrom": [10.5, 10.5, 30.0], "elements": "O O O Si O O Si O O Si Si Si O O Si Si O Si O Si O Si Si Si O O Si O Si O O O Si Si O O Si O O Si O O Si O O O O O O O O O O Si O Si Si O O Si O O O O O O O O Si O O O O Hf Hf O O O O O O O O Hf Hf O O Hf O O O Hf O O O O Hf Hf O O O O Hf O Hf O O O Hf O Hf Hf O O O O O Hf Hf Hf O O O Hf Hf O O Hf O Hf O O O Hf O Hf O O O O Hf O Hf O O Pr P O O Pr O O P O O Pr O Pr Pr O O O O O Pr O", "tags": "0110111100111100010000100000110111010111101111010000110011100111100010102121122122212112121111111122221112222122121112211221221112222211211222111111111111111111111111", "positions_angstrom": [[9.99, 1.163, 5.483], [6.97, 0.661, 11.104], [6.972, 7.743, 15.282], [6.334, 0.602, 7.272], [0.013, 8.462, 9.377], [6.565, 1.192, 13.69], [9.161, 3.375, 11.264], [8.264, 8.926, 10.459], [8.33, 4.993, 7.975], [7.31, 4.896, 9.239], [0.088, 1.569, 9.327], [4.42, 8.456, 10.108], [5.807, 8.422, 10.977], [10.407, 2.715, 10.477], [10.016, 8.405, 7.863], [2.273, 7.023, 7.093], [2.165, 5.665, 6.195], [6.656, 7.08, 11.346], [5.89, 4.426, 8.559], [10.462, 2.546, 6.272], [2.137, 4.033, 8.264], [7.879, 7.685, 6.049], [4.067, 2.909, 12.193], [8.198, 4.75, 6.358], [9.816, 9.944, 7.362], [5.176, 10.099, 6.72], [4.969, 8.501, 6.942], [7.59, 0.715, 6.254], [6.859, 1.786, 12.259], [7.193, 6.322, 10.004], [8.616, 7.689, 7.487], [3.487, 2.024, 10.947], [0.343, 5.689, 11.711], [9.762, 8.311, 10.792], [2.608, 6.528, 8.618], [7.97, 3.832, 10.272], [9.007, 10.452, 6.037], [1.233, 6.174, 12.936], [3.868, 4.841, 10.056], [7.863, 10.433, 9.977], [10.421, 9.029, 12.026], [3.49, 7.952, 6.498], [4.14, 5.714, 11.393], [9.78, 6.725, 11.076], [9.298, 0.652, 9.741], [2.64, 9.931, 17.019], [8.546, 9.016, 5.286], [9.854, 4.479, 12.199], [6.987, 0.029, 8.638], [0.841, 7.789, 7.142], [8.214, 6.169, 5.516], [1.482, 3.083, 5.911], [3.612, 7.223, 10.93], [8.144, 7.757, 14.074], [6.249, 7.796, 6.204], [5.566, 3.624, 7.16], [2.43, 5.131, 9.386], [8.583, 9.313, 14.02], [1.528, 0.862, 9.523], [2.477, 4.132, 6.679], [10.492, 2.224, 7.854], [8.448, 2.333, 12.314], [7.629, 7.294, 12.619], [3.585, 9.85, 10.293], [3.61, 2.392, 13.633], [5.664, 2.043, 7.473], [4.088, 3.887, 6.532], [4.992, 8.235, 8.531], [2.607, 0.634, 10.756], [6.736, 4.058, 6.112], [1.281, 5.171, 10.495], [9.41, 3.754, 5.928], [3.815, 0.896, 22.431], [9.189, 1.126, 20.296], [2.403, 6.153, 22.916], [10.73, 6.381, 17.126], [2.52, 9.469, 20.751], [9.024, 2.654, 24.395], [9.025, 9.65, 24.396], [2.79, 6.249, 20.782], [1.288, 0.904, 22.63], [6.539, 4.405, 22.631], [0.966, 9.654, 24.442], [5.964, 3.896, 18.086], [10.319, 0.903, 24.023], [10.098, 5.871, 19.897], [2.715, 7.793, 18.59], [2.404, 9.653, 22.916], [6.082, 5.204, 16.573], [9.024, 6.155, 24.398], [3.053, 0.769, 19.006], [8.792, 4.364, 20.264], [5.098, 3.074, 20.001], [10.653, 1.871, 17.355], [8.025, 8.012, 18.527], [5.16, 9.711, 20.638], [3.878, 8.032, 20.357], [4.282, 0.927, 17.307], [9.067, 7.898, 22.438], [3.774, 9.651, 24.389], [9.067, 0.899, 22.44], [0.965, 2.654, 24.444], [1.534, 9.609, 18.838], [5.41, 7.735, 19.114], [1.203, 6.327, 18.776], [6.54, 0.906, 22.63], [3.814, 4.4, 22.432], [1.286, 4.403, 22.628], [5.067, 7.903, 24.017], [0.554, 0.624, 19.767], [7.655, 9.654, 22.923], [2.402, 2.654, 22.915], [8.084, 9.683, 20.647], [6.213, 2.654, 24.444], [7.788, 6.154, 20.849], [7.846, 4.413, 18.498], [0.333, 8.175, 19.568], [5.066, 0.902, 24.016], [10.319, 4.403, 24.022], [1.504, 2.391, 18.819], [2.872, 2.491, 17.222], [1.289, 7.902, 22.63], [6.54, 7.905, 22.632], [3.559, 4.407, 20.241], [5.067, 4.403, 24.017], [6.214, 6.153, 24.445], [8.593, 0.724, 18.352], [6.469, 9.435, 19.032], [1.9, 4.405, 19.001], [7.654, 2.654, 22.922], [3.772, 2.651, 24.386], [3.774, 6.154, 24.387], [0.967, 6.152, 24.442], [10.319, 7.902, 24.022], [5.71, 2.897, 11.956], [8.996, 7.71, 20.245], [3.816, 7.899, 22.431], [4.531, 5.182, 18.681], [2.649, 2.588, 20.749], [9.064, 4.402, 22.44], [7.654, 6.154, 22.924], [6.214, 9.656, 24.444], [4.408, 1.159, 20.434], [7.848, 2.583, 20.83], [10.19, 2.944, 19.856], [10.407, 0.323, 13.236], [2.86, 9.767, 15.464], [5.483, 2.471, 16.728], [9.294, 6.81, 14.731], [1.246, 7.058, 14.925], [1.505, 9.86, 14.791], [1.801, 0.47, 12.114], [9.696, 0.671, 17.206], [5.578, 9.599, 17.189], [5.708, 0.9, 18.89], [6.893, 10.27, 15.27], [10.483, 9.868, 17.409], [3.852, 3.74, 15.354], [4.647, 7.087, 16.868], [8.994, 0.756, 15.872], [5.622, 5.971, 11.949], [3.971, 0.318, 15.278], [2.95, 5.777, 15.926], [3.647, 4.546, 12.458], [8.308, 6.328, 16.808], [3.398, 8.363, 15.198]]}, "notes_on_the_results": {"known_limit": "Where our DFT code holds a lanthanide's 4f shell in the core, it uses pslibrary's PAW files with an added f projector. That projector was set by agreement with VASP, so a repeat in VASP isn't wholly independent. "}, "run_times": ["melt and quench of 2 cells with the learned potential PET-MAD, 64 runs (166 atoms): 2,110 to 5,185 s each on 4 vCPUs (AMD EPYC, Intel Xeon).", "r²SCAN relaxation in our DFT code, 127 runs (166 atoms): 153 to 1,042 s each on 16 vCPUs (AMD EPYC, Intel Xeon).", "HSE06 single point in our DFT code, 4 runs (166 atoms): 473 to 722 s each on 16 vCPUs (AMD EPYC)."]}